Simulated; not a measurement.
{"formula": "Np2ClF6", "space_group": "Immm", "property": "Bader charges", "method": {"name": "r²SCAN+U (U = 1 eV on Np), with Bader's analysis of the density", "program": "our DFT code", "known_error": "In our tests on over 100 crystals, our DFT code's and VASP's mean charges of an element differed by 0.01 e in the median, and by about 0.3 e at most, in perchlorates, where our DFT code's match a calculation with all the electrons."}, "notes": ["A Bader charge is not an oxidation state: in a salt it's usually smaller, and in an alloy it also counts how the atoms share the space.", "Our own script averages the atoms' charges, and gives any maximum of the density on a bond between two like atoms of a non-metal or metalloid to those atoms.", "Electrons between the atoms, as in an electride, count as an atom's unless the density has a maximum there.", "The values leave out spin–orbit coupling.", "The remaining notes are on the crystal's structure and ground state.", "The ground state's moments on neptunium are the spins alone, without the orbital moments that spin–orbit coupling brings. The real moments on neptunium, and their order, may be quite different, or they may vanish.", "An order of f orbitals can distort a crystal far more here than it really does.", "r²SCAN+U can choose the wrong magnetic order, or give one to a crystal that really has none."], "caution": "The crystal's structure or ground state is in some doubt; see the notes after the results.", "structure": {"cell": {"a": 4.139, "b": 7.242, "c": 9.356}, "sites": [["Np", "4i", 0, 0, 0.2924], ["Cl", "2a", 0, 0, 0], ["F", "4h", 0, 0.1689, 0.5], ["F", "8l", 0, 0.3323, 0.2144]], "relaxed_in": "r²SCAN+U (U = 1 eV on Np)", "starting_structure": "a calculated one from the Alexandria database"}, "values": {"mean_charges_e": {"Np": 2.62, "Cl": -0.65, "F": -0.77}, "mean_basin_volumes_Å3": {"Np": 16.6, "Cl": 28.2, "F": 13.1}}, "ground_state": {"method": "r²SCAN+U", "program": "our DFT code", "energy_above_hull_meV_per_atom": 48, "magnetic_order": "ferromagnetic", "kind_of_order_is_decided_in_this_method": false}, "notes_on_the_results": {"notes": ["The remaining notes are on the crystal's structure and ground state.", "The magnetic order is undecided, since the lowest states are too close to rank with confidence.", "An order of the f orbitals strains the crystal by up to 2.1% and shifts atoms by up to 0.04 Å, which is averaged out in the structure that is given.", "The crystal comes out as a metal with its U, which suits insulators: a U favours moments, and an order of charges or orbitals that would open a gap can be missed."]}, "run_times": {"this_property": ["Our DFT code, r²SCAN+U single point with Bader charges (9 atoms, 768 k-points, spin-polarised): 91 s on 16 vCPUs (Intel Xeon)."]}}